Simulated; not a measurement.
{"formula": "CsKBeH4", "space_group": "Cmcm", "property": "spin–orbit splittings at the band edges", "method": {"name": "r²SCAN with spin–orbit coupling", "program": "dft", "known_error": "In our tests on 11 semiconductors with no atom heavier than tellurium, r²SCAN's split-off energies were typically 5% under the measured ones (in Carrier and Wei, arXiv:cond-mat/0403409), while its gaps are usually too narrow, and its spin splittings have had only one test against measurement (Sakano et al., arXiv:1205.3005)."}, "notes": ["The bands, and so the gap, were made self-consistent with spin–orbit coupling, with no atom moved.", "The crystal has an inversion, which with time reversal keeps every level twofold, so no band's spins are split.", "Coordinates of k are in the reciprocal axes of the conventional cell.", "The remaining notes are on the crystal's structure and ground state.", "The gap in r²SCAN is typically 20 to 30% too narrow, by our tests."], "values": {"r²SCAN_gap_without_the_coupling_eV": 4.27, "r²SCAN_gap_with_the_coupling_eV": 4.27, "valence_top_at": "zone-boundary point k = (0, 1, 0)", "conduction_bottom_at": "Γ", "valence_spin_splitting_meV": 0, "valence_spin_splitting_coefficient_α_eV_Å": 0, "conduction_spin_splitting_meV": 0, "conduction_spin_splitting_coefficient_α_eV_Å": 0}, "structure": {"cell": {"a": 5.147, "b": 9.798, "c": 10.325}, "sites": [["Cs", "4a", 0, 0, 0], ["K", "4c", 0, 0.2885, 0.25], ["Be", "4c", 0, 0.6219, 0.25], ["H", "8f", 0, 0.2915, 0.6329], ["H", "8g", 0.2282, 0.5383, 0.25]], "relaxed_in": "r²SCAN", "starting_structure": "a calculated one from the Alexandria database"}, "ground_state": {"method": "r²SCAN", "program": "dft", "energy_above_hull_meV_per_atom": 46, "magnetic_order": "none"}, "notes_on_the_results": {"notes": ["Without the coupling, neither edge is a threefold level that lies clear of the other bands, so no split-off energy is given."]}, "run_times": {"this_property": ["r²SCAN+SOC single point with band energies (14 atoms, 48 k-points, with a search for the band edges over many further k-points): 12 s on 16 vCPUs (Intel Xeon)."]}}